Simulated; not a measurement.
{"formula": "Cs2KUSe4", "space_group": "P2/m", "property": "relaxed structure and formation energy", "method": {"name": "r²SCAN+rVV10", "program": "dft", "known_error": "On compounds of Pa to Cm in our tests, with or without rVV10, it missed over 50 measured formation enthalpies by 0.07 to 0.08 eV per atom and 147 volumes by 2.2% on average. Its competing phases and elements may have used any of our builds. Put on one zero, their energies agreed within 0.13 meV per atom in nine of ten, but about one magnetic run in fifty ended in another state."}, "notes": ["A learned potential took the relaxation's first steps, and DFT finished it. No distortion of lower symmetry was looked for, except any that an order of spins or orbitals brings, so the crystal may be unstable against one.", "The values with spin–orbit coupling rest on a further run, with no atom moved and the spins started along c. All the others leave it out. With Pa to Cm we haven't tested the coupling's effect on the formation energy against measurement, and it can differ much between functionals and between programs.", "The hull is built from a list of measured and predicted phases of these elements, in the same method. Most of those were relaxed by a learned potential and then loosely by DFT, which in a few left the potential's cell as it was.", "In our tests the cohesive energies of Th to Cm missed by up to 1 eV per atom.", "A label such as Cs1 counts that element's sites, in the structure's order.", "The formation energy is relative to bcc Cs, bcc K, α-U and trigonal Se.", "Our list of phases has no other structure of this formula, so none was compared.", "A partly filled 5f shell has several states in r²SCAN, and a calculation can end in one that is up to 0.1 eV per atom above the lowest, with another gap and another ranking of the magnetic orders.", "The moments on uranium are the spins alone, without the orbital moment, which opposes the spin and is usually as large or larger. The real moments on uranium, and their order, may be quite different, or they may vanish.", "Uranium has no stable isotope, so this crystal is radioactive.", "Its gap is called direct or indirect in the zone of the magnetic cell, which is twice as large as the crystal's primitive cell and folds its bands. r²SCAN puts the filled 5f levels of uranium too high and the empty ones too low, so the real gap may be much wider than r²SCAN's.", "With spin–orbit coupling a gap in r²SCAN+rVV10 is usually too narrow, so it needn't be nearer the real one than the gap without.", "r²SCAN+rVV10 can choose the wrong magnetic order, or give one to a crystal that really has none."], "structure": {"cell": {"a": 7.902, "b": 4.367, "c": 8.554, "beta": 106.92}, "sites": [["Cs", "1a", 0, 0, 0], ["Cs", "1e", 0.5, 0.5, 0], ["K", "1f", 0, 0.5, 0.5], ["U", "1g", 0.5, 0, 0.5], ["Se", "2m", 0.2852, 0, 0.6895], ["Se", "2n", 0.3046, 0.5, 0.3164]], "relaxed_in": "r²SCAN+rVV10", "before_relaxation": {"source": "a calculated one from the Alexandria database", "space_group": "P2/m", "cell": {"a": 8.105, "b": 4.419, "c": 8.638, "beta": 107.45}, "sites": [["Cs", "1a", 0, 0, 0], ["Cs", "1e", 0.5, 0.5, 0], ["K", "1f", 0, 0.5, 0.5], ["U", "1g", 0.5, 0, 0.5], ["Se", "2m", 0.2895, 0, 0.6872], ["Se", "2n", 0.3076, 0.5, 0.3172]]}}, "values": {"formation_energy_eV_per_atom": -1.474, "energy_above_hull_meV_per_atom": 20, "cohesive_energy_eV_per_atom": 3.89, "band_gap_eV": 0.88, "gap_is_direct": false, "least_direct_gap_eV": 0.98, "density_g_per_cm3": 5.05, "volume_Å3_per_atom": 35.3, "magnetic_order": "antiferromagnetic", "kind_of_order_is_decided_in_this_method": true, "net_moment_μB_per_formula_unit": 0.0, "formation_energy_with_spin_orbit_eV_per_atom": -1.486, "band_gap_with_spin_orbit_eV": 0.72, "dimensions_of_bonding": 3, "is_polar": false, "nearest_neighbours_Å": {"U–Se": 2.67, "K–Se": 3.22, "Cs–Se": 3.48}, "neighbours": {"Cs1": "6 Se (4 at 3.75 and 2 at 3.95 Å) [CsSe₆ octahedron, angles 71 to 109°]", "Cs2": "6 Se at 3.48 Å", "K": "6 Se (4 at 3.22 and 2 at 3.23 Å) [KSe₆ octahedron, angles 75 to 105°]", "U": "6 Se (2 at 2.67 and 4 at 2.86 Å) [USe₆ octahedron, angles 81 to 99°]", "Se1": "1 U at 2.67 Å, 2 K at 3.22 Å and 3 Cs (2 at 3.48 and 1 at 3.95 Å)", "Se2": "2 U at 2.86 Å (99° apart), 1 K at 3.23 Å and 3 Cs (1 at 3.48 and 2 at 3.75 Å)"}, "lowest_mixture_of_other_formulas": [{"formula": "Cs3USe4", "space_group": "P2/c", "share_of_atoms": 0.667, "formation_energy_eV_per_atom": -1.49, "structure_is_by_analogy": true}, {"formula": "K3USe4", "space_group": "P2/c", "share_of_atoms": 0.333, "formation_energy_eV_per_atom": -1.505, "structure_is_from": "Alexandria"}], "energy_above_that_mixture_meV_per_atom": 20}, "notes_on_the_results": {"notes": ["Through its 6 Se, U shares edges with 2 U. That count leaves out Cs and K."]}, "run_times": {"relaxation_and_ground_state": ["The learned potential PET-OMat, first guess at the structure, which DFT may not use (8 atoms): 10 s on 4 vCPUs (AMD EPYC).", "r²SCAN+rVV10 single point, 4 runs (8 atoms): from 23 s (72 k-points, light settings) to 43 s (80 k-points, spin-polarised, light settings) on 4 vCPUs (Intel Xeon), summing to 2.2 min.", "r²SCAN+rVV10 single point, 8 runs (spin-polarised): from 11 s (16 atoms, 40 k-points, light settings) to 23 s (8 atoms, 192 k-points) on 16 vCPUs, summing to 2.2 min.", "r²SCAN+rVV10 relaxation, 4 runs (spin-polarised): from 65 s (8 atoms, 140 k-points, 2 steps) to 2.4 min (8 atoms, 72 k-points, 8 steps) on 16 vCPUs (Intel Xeon), summing to 6.8 min.", "r²SCAN+rVV10 single point, 2 runs (8 atoms, spin-polarised, light settings): 59 s (80 k-points) and 65 s (72 k-points) on 4 vCPUs (Intel Xeon).", "r²SCAN+rVV10 single point with band energies, 3 runs (16 atoms, spin-polarised): from 24 s (24 k-points, bands at 13 k-points) to 2.0 min (72 k-points, bands at 86 k-points) on 16 vCPUs (Intel Xeon), summing to 3.2 min.", "r²SCAN+rVV10+SOC single point with band energies, 2 runs (16 atoms, 24 k-points): 51 s (with a search for the band edges over many further k-points) and 77 s (bands at 13 k-points) on 16 vCPUs (Intel Xeon).", "Together these used 4.1 vCPU-hours."]}}